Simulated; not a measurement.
{"formula": "ZnScInSe3", "space_group": "Cmcm", "property": "relaxed structure and formation energy", "method": {"name": "r²SCAN+rVV10", "program": "dft", "known_error": "On compounds with a large volume per atom in our tests, it missed measured formation enthalpies by 0.06 eV per atom and volumes by 1.7% on average. Its competing phases and elements may have used any of our builds. Put on one zero, their energies agreed within 0.13 meV per atom in nine of ten, but about one magnetic run in fifty ended in another state."}, "notes": ["A learned potential took the relaxation's first steps, and DFT finished it. No distortion of lower symmetry was looked for, except any that an order of spins or orbitals brings, so the crystal may be unstable against one.", "The hull is built from a list of measured and predicted phases of these elements, in the same method. Most of those were relaxed by a learned potential and then loosely by DFT, which in a few left the potential's cell as it was.", "In our tests the cohesive energies of 22 transition metals missed by 0.4 eV per atom on average, and a compound carries its elements' errors in proportion.", "A label such as Se1 counts that element's sites, in the structure's order.", "The formation energy is relative to hcp Zn, hcp Sc (ferromagnetic in r²SCAN+rVV10, unlike the real metal; the moments lower that metal by about 40 meV per Sc atom), fcc In and trigonal Se.", "Our list of phases has no other structure of this formula, so none was compared.", "The gap in r²SCAN+rVV10 is typically 20 to 30% too narrow, by our tests."], "structure": {"cell": {"a": 3.919, "b": 14.25, "c": 10.356}, "sites": [["Zn", "4c", 0, 0.4607, 0.25], ["Sc", "4a", 0, 0, 0], ["In", "4c", 0, 0.7494, 0.25], ["Se", "4c", 0, 0.0669, 0.25], ["Se", "8f", 0, 0.3718, 0.0517]], "relaxed_in": "r²SCAN+rVV10", "before_relaxation": {"source": "a calculated one from the Open Quantum Materials Database", "space_group": "Cmcm", "cell": {"a": 3.946, "b": 14.606, "c": 10.434}, "sites": [["Zn", "4c", 0, 0.4624, 0.25], ["Sc", "4a", 0, 0, 0], ["In", "4c", 0, 0.7527, 0.25], ["Se", "4c", 0, 0.0678, 0.25], ["Se", "8f", 0, 0.3735, 0.0514]]}}, "values": {"formation_energy_eV_per_atom": -1.145, "energy_above_hull_meV_per_atom": 64, "cohesive_energy_eV_per_atom": 3.92, "band_gap_eV": 1.34, "gap_is_direct": false, "least_direct_gap_eV": 1.41, "density_g_per_cm3": 5.31, "volume_Å3_per_atom": 24.1, "magnetic_order": "none", "dimensions_of_bonding": 3, "is_polar": false, "nearest_neighbours_Å": {"Zn–Se": 2.41, "Sc–Se": 2.73, "In–Se": 3.26}, "neighbours": {"Zn": "4 Se (2 at 2.41 and 2 at 2.48 Å) [ZnSe₄ tetrahedron, angles 105 to 117°]", "Sc": "6 Se (4 at 2.73 and 2 at 2.76 Å) [ScSe₆ octahedron]", "In": "8 Se (2 at 3.26, 4 at 3.33 and 2 at 3.57 Å)", "Se1": "2 Zn at 2.48 Å (105° apart), 2 Sc at 2.76 Å and 2 In at 3.26 Å", "Se2": "1 Zn at 2.41 Å, 2 Sc at 2.73 Å and 3 In (2 at 3.33 and 1 at 3.57 Å)"}, "shortest_distances_of_other_pairs_Å": {"Zn–Sc": 3.29, "Zn–In": 3.59, "Zn–Zn": 3.92, "Sc–Sc": 3.92, "In–In": 3.92}, "lowest_mixture_of_other_formulas": [{"formula": "Sc2Se3", "space_group": "Fddd", "share_of_atoms": 0.417, "formation_energy_eV_per_atom": -1.976, "structure_is_from": "the Materials Project"}, {"formula": "ZnSe", "space_group": "F-43m", "share_of_atoms": 0.333, "formation_energy_eV_per_atom": -0.828, "structure_is_from": "the Materials Project"}, {"formula": "InSe", "space_group": "R3m", "share_of_atoms": 0.167, "formation_energy_eV_per_atom": -0.654, "structure_is_from": "the Materials Project"}, {"formula": "In", "share_of_atoms": 0.083}], "energy_above_that_mixture_meV_per_atom": 64}, "notes_on_the_results": {"notes": ["Through its 4 Se, Zn shares edges with 4 Sc and 3 In, and corners with 2 Zn (Zn–Se–Zn 105°) and 4 In. Through its 6 Se, Sc shares edges with 4 Zn, 2 Sc and 6 In, and corners with 2 Sc (Sc–Se–Sc 140°) and 4 In. Through its 8 Se, In shares faces with 2 In, edges with 3 Zn, 6 Sc and 4 In, and corners with 4 Zn and 4 Sc.", "No moments survive from a start with parallel spins.", "The band gap is indirect, from the zone-boundary point k = (0, 1, 0) to the zone-boundary point k = (0.5, 0.5, 0.5). The least direct gap lies at the zone-boundary point k = (0, 1, 0). Here k is in the reciprocal axes of the conventional cell."]}, "run_times": {"relaxation_and_ground_state": ["The learned potential PET-MAD, first guess at the structure, which DFT may not use (12 atoms): 10 s on 4 vCPUs (AMD EPYC).", "r²SCAN+rVV10 single point (12 atoms, 48 k-points, spin-polarised): 27 s on 4 vCPUs (AMD EPYC).", "r²SCAN+rVV10 relaxation, 2 runs (12 atoms): 12 s (144 k-points, 3 steps) and 13 s (48 k-points, 8 steps) on 16 vCPUs (AMD EPYC).", "r²SCAN+rVV10 single point with band energies, 2 runs (12 atoms, 48 k-points): 7 s (bands at 44 k-points) and 8 s (bands at 66 k-points) on 16 vCPUs (AMD EPYC).", "Together these used 13 vCPU-minutes."]}}